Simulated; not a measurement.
{"material": "amorphous Hf₅₂Lu₃₅Al₁₃ oxide", "family": "amorphous high-κ oxides", "design": {"base": "Hf", "second": "Al", "second_percent": 13, "third": "Lu", "third_percent": 35, "fourth": null, "fourth_percent": 0, "nitrogen": 0}, "nominal_atomic_percent": {"Al": 4.71, "Hf": 18.84, "Lu": 12.68, "O": 63.77}, "method": "One cell of this glass, which learned potentials quenched from the melt and DFT then relaxed. One cell's values scatter about the glass's. Springs kept the hot anions from pairing. So fast a quench leaves more disorder than a real glass has, and the composition may really crystallise or unmix. VASP then calculated the cells in r²SCAN+rVV10 at one k-point, without spin. A cell counts as relaxed if no force is over 0.15 eV/Å. A learned potential proposes how the ions follow a strain or a field, and directions in which it slides are pinned. That can leave one cell's modulus a fifth too high. The moduli are Voigt's averages, an upper bound. Neighbours are counted within 1.32 times the cation's usual distance to its three nearest anions, and their means are over the cations. The mean bond length averages each kind of bond's median. The formation energy is from the elements' crystals and molecules, whose runs had their own cutoff and k-meshes, with no correction. The electrons' responses are plain r²SCAN's. The spectrum is of independent electrons on a finer mesh, with the empty bands raised by HSE06's shift. Tauc's line is fitted where α is 30,000 to 200,000 per cm, and no gap is given where it ends well below the cells' lowest transitions. The index is at 633 nm, from ε∞ in a finite field, with that spectrum's dispersion.", "check_against_measurements": {"summary": "Against measurements on dense films and bulk glasses of oxides and oxynitrides, this method's mean error, and its root-mean-square error in a change, were: density 1% low and 5% (45 cases); Young's modulus 18% low and 21% (29 cases); index 1% high and 3% (34 cases); dielectric constant κ 3% low and 37% (76 cases); Tauc gap 13% low and 23% (31 cases, and 1 with no value). Over amorphous materials of all sorts, they were 1% high and 2% for 50 bond lengths, and 1% high and 13% for 53 coordination numbers. No formation energy or thermal conductivity was compared.", "properties": {"density": {"bar": "met", "least_change_taken_as_resolved": "12%"}, "Young's modulus": {"bar": "missed, with an error in a change of 21% (23% among films), against a bar of 11% and 64% for predicting no change", "least_change_taken_as_resolved": "26%"}, "refractive index": {"bar": "missed, with an error in a change of 4.1% among films, against a bar of 3.5% and 19% for predicting no change", "least_change_taken_as_resolved": "7%"}, "dielectric constant κ": {"bar": "missed, with an error in a change of 37% (45% among films), against a bar of 15% and 90% for predicting no change", "least_change_taken_as_resolved": "57%"}, "Tauc gap": {"bar": "missed, with an error in a change of 23%, against a bar of 9% and 39% for predicting no change", "least_change_taken_as_resolved": "26%"}, "mean bond length": {"bar": "missed, with an error in a change of 2.7% among films, against a bar of 2% and 22% for predicting no change", "least_change_taken_as_resolved": "4%"}, "mean coordination number": {"bar": "missed, with an error in a change of 13% (15% among films), against a bar of 10% and 69% for predicting no change", "least_change_taken_as_resolved": "17%"}}}, "atoms_in_the_cell": {"Al": 5, "Hf": 19, "Lu": 13, "O": 65}, "density_g_per_cm3": 8.585, "youngs_modulus_gpa": 137.567, "mean_coordination": 5.892, "mean_bond_length_angstrom": 2.114, "formation_energy_ev_per_atom": -3.697, "bulk_modulus_gpa": 111.48, "shear_modulus_gpa": 53.142, "failures": [], "structure_from_the_learned_potential": {"cubic_cell_side_angstrom": 11.002, "positions_angstrom": {"Al": [[5.927, 1.706, 3.734], [5.65, 9.881, 3.614], [2.846, 3.387, 2.58], [9.762, 1.494, 6.349], [4.109, 8.855, 6.625]], "Hf": [[9.055, 9.234, 7.636], [6.704, 3.042, 6.62], [9.9, 1.096, 9.429], [10.113, 4.407, 7.808], [7.783, 7.19, 2.333], [3.911, 5.418, 6.774], [7.251, 3.701, 10.102], [0.885, 4.743, 4.736], [5.792, 5.117, 4.015], [4.873, 5.03, 0.976], [8.673, 9.829, 3.997], [4.059, 3.122, 9.015], [2.921, 10.686, 8.928], [2.021, 5.29, 10.423], [7.098, 9.56, 10.151], [10.829, 1.303, 3.345], [5.278, 7.021, 9.372], [4.837, 0.916, 0.654], [2.817, 7.501, 4.418]], "Lu": [[0.295, 9.269, 10.264], [1.46, 1.63, 0.438], [10.08, 4.001, 1.407], [8.143, 1.452, 1.239], [0.07, 6.948, 2.093], [6.378, 10.826, 6.522], [0.864, 7.252, 7.448], [0.854, 10.37, 6.167], [2.801, 0.008, 2.955], [8.859, 4.007, 4.454], [8.631, 6.734, 10.176], [3.152, 1.881, 5.746], [3.444, 8.619, 0.871]], "O": [[3.089, 10.589, 0.118], [10.628, 8.614, 6.434], [2.163, 6.06, 6.026], [5.83, 6.325, 2.204], [2.287, 3.341, 10.023], [4.284, 1.182, 4.088], [9.501, 8.162, 3.164], [10.123, 11.001, 7.533], [3.265, 3.524, 7.18], [6.391, 5.686, 10.467], [10.731, 5.488, 6.242], [7.945, 3.645, 0.93], [4.181, 1.223, 9.612], [7.687, 5.735, 3.859], [9.288, 10.234, 10.078], [1.606, 0.656, 4.586], [7.996, 1.484, 6.443], [4.696, 3.992, 2.785], [10.42, 5.025, 3.384], [10.088, 7.877, 8.969], [8.036, 9.375, 5.924], [0.903, 0.242, 1.984], [0.475, 5.398, 0.564], [8.453, 4.141, 6.63], [7.777, 8.237, 0.522], [0.879, 0.323, 9.783], [10.637, 2.793, 5.215], [10.068, 0.208, 4.996], [9.274, 2.565, 2.885], [6.759, 0.165, 4.235], [1.265, 8.095, 0.692], [0.751, 5.478, 8.763], [6.165, 1.711, 2.022], [2.796, 8.796, 2.957], [4.524, 7.327, 7.433], [6.621, 0.173, 0.119], [3.941, 5.32, 8.87], [7.402, 10.314, 8.302], [5.148, 8.769, 10.321], [10.357, 2.44, 7.877], [2.213, 0.607, 7.304], [3.797, 6.599, 10.979], [4.486, 10.073, 7.774], [6.733, 3.15, 4.44], [4.764, 10.262, 2.106], [5.62, 4.737, 6.042], [7.2, 7.741, 8.877], [4.901, 9.353, 5.137], [8.855, 4.776, 9.337], [5.216, 3.291, 10.895], [0.988, 2.909, 2.35], [6.023, 3.523, 8.44], [1.838, 8.91, 8.77], [5.239, 1.66, 6.534], [9.162, 6.182, 1.227], [9.237, 0.061, 2.526], [2.41, 8.711, 6.022], [1.536, 6.322, 3.535], [8.109, 1.929, 9.813], [3.291, 1.837, 1.69], [6.994, 8.836, 3.231], [4.412, 6.438, 4.717], [10.356, 2.123, 0.154], [2.544, 3.608, 4.388], [2.909, 4.621, 1.247]]}}, "structure_relaxed_by_dft": {"cubic_cell_side_angstrom": 10.978, "positions_angstrom": {"Al": [[5.943, 1.729, 3.711], [5.656, 9.89, 3.603], [2.85, 3.396, 2.578], [9.719, 1.467, 6.346], [4.099, 8.841, 6.597]], "Hf": [[8.97, 9.132, 7.565], [6.68, 3.066, 6.617], [9.863, 1.063, 9.408], [10.126, 4.367, 7.81], [7.764, 7.183, 2.335], [3.868, 5.41, 6.746], [7.247, 3.679, 10.072], [0.887, 4.72, 4.7], [5.778, 5.125, 4.004], [4.898, 4.999, 0.962], [8.666, 9.804, 3.987], [4.073, 3.088, 8.949], [2.933, 10.661, 8.922], [2.054, 5.269, 10.398], [7.088, 9.545, 10.131], [10.801, 1.322, 3.359], [5.277, 6.993, 9.321], [4.83, 0.95, 0.646], [2.793, 7.48, 4.401]], "Lu": [[0.281, 9.248, 10.234], [1.452, 1.639, 0.432], [10.023, 4.013, 1.391], [8.147, 1.417, 1.211], [0.084, 6.928, 2.082], [6.345, 10.827, 6.515], [0.842, 7.238, 7.429], [0.852, 10.346, 6.204], [2.802, 0.01, 2.976], [8.846, 4.034, 4.486], [8.603, 6.694, 10.149], [3.135, 1.887, 5.753], [3.465, 8.596, 0.867]], "O": [[3.063, 10.574, 0.116], [10.568, 8.572, 6.369], [2.129, 6.066, 5.984], [5.826, 6.32, 2.19], [2.323, 3.315, 10.012], [4.319, 1.189, 4.117], [9.493, 8.149, 3.139], [10.058, 10.919, 7.544], [3.19, 3.543, 7.165], [6.403, 5.672, 10.427], [10.693, 5.433, 6.209], [7.885, 3.641, 0.941], [4.199, 1.202, 9.583], [7.668, 5.76, 3.88], [9.244, 10.234, 10.17], [1.593, 0.664, 4.613], [7.957, 1.488, 6.438], [4.705, 3.978, 2.772], [10.391, 5.042, 3.366], [10.064, 7.845, 8.932], [7.959, 9.325, 5.881], [0.905, 0.259, 2.005], [0.485, 5.369, 0.538], [8.431, 4.137, 6.676], [7.715, 8.192, 0.515], [0.871, 0.328, 9.751], [10.625, 2.77, 5.206], [10.03, 0.199, 5.005], [9.234, 2.568, 2.899], [6.777, 0.192, 4.223], [1.293, 8.057, 0.651], [0.782, 5.438, 8.725], [6.163, 1.719, 2.008], [2.77, 8.776, 2.944], [4.487, 7.315, 7.41], [6.59, 0.164, 0.123], [3.946, 5.294, 8.835], [7.418, 10.299, 8.283], [5.136, 8.749, 10.263], [10.335, 2.4, 7.854], [2.21, 0.625, 7.323], [3.818, 6.57, 10.927], [4.483, 10.053, 7.748], [6.719, 3.165, 4.449], [4.758, 10.244, 2.101], [5.584, 4.737, 6.029], [7.208, 7.732, 8.804], [4.9, 9.363, 5.122], [8.89, 4.725, 9.357], [5.21, 3.248, 10.859], [0.988, 2.93, 2.381], [6.018, 3.59, 8.428], [1.814, 8.902, 8.704], [5.185, 1.702, 6.653], [9.14, 6.162, 1.223], [9.242, 0.057, 2.527], [2.4, 8.704, 6.001], [1.573, 6.266, 3.484], [8.074, 1.9, 9.784], [3.286, 1.84, 1.707], [6.986, 8.836, 3.21], [4.401, 6.446, 4.697], [10.312, 2.124, 0.154], [2.573, 3.617, 4.386], [2.927, 4.618, 1.241]]}}, "run_times": ["melt and quench on the learned potential PET-MAD-S 1.6 (with VASP's single points, to correct its pressure), 5 runs (102 atoms): 9,421 to 22,296 s each on 4 vCPUs (AMD EPYC).", "r²SCAN+rVV10 relaxation in VASP, 6 runs (97 to 102 atoms): 1,246 to 6,004 s each on 16 vCPUs (AMD EPYC, Intel Xeon).", "r²SCAN response to a field in VASP, 4 runs (97 to 102 atoms): 1,872 to 3,691 s each on 16 vCPUs (AMD EPYC, Intel Xeon).", "r²SCAN+rVV10 force constants in VASP, 4 runs (97 to 102 atoms): 926 to 1,792 s each on 16 vCPUs (AMD EPYC, Intel Xeon).", "r²SCAN+rVV10 elastic constants in VASP, 6 runs (97 to 102 atoms): 1,351 to 2,890 s each on 16 vCPUs (AMD EPYC, Intel Xeon).", "HSE06 levels in VASP, 4 runs (97 to 102 atoms): 442 to 764 s each on 16 vCPUs (AMD EPYC).", "r²SCAN optical spectrum in VASP, 4 runs (97 to 102 atoms): 1,281 to 2,428 s each on 16 vCPUs (AMD EPYC, Intel Xeon).", "melt and quench on the learned potential PET-MAD-S 1.6 (97 atoms): 11,034 s on 4 vCPUs (AMD EPYC)."]}